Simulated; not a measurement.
{"series": "Guests making the same hops into vacancies of amorphous Ru₅₀Ti₅₀, in which only the guest changes", "guest": "Y", "host": "amorphous Ru₅₀Ti₅₀", "what": "One Y atom on a site of Ru or Ti, hopping into a vacancy of that site's element beside it. A real glass needn't diffuse by vacancies, which can close up, above all when it's warm.", "method": "Plane-wave PAW DFT in our DFT code, in neutral cells at the host's own lattice, with a Gaussian smearing of 0.1 eV and no vibrational terms. r²SCAN relaxed the atoms to about 0.025 eV/Å, and ran climbing-image elastic bands to 0.06, at the one k-point (¼, ¼, ¼) and without the program's default test that a top has only one unstable direction. Its energies are single points with a search for lower electronic states, on a shifted 2×2×2 mesh, with a smooth cutoff centred on 510 eV, and are extrapolated to no smearing. PBEsol and RPBE have the same structures, scaled to the host's volume in that functional, with no relaxation or search of their own, so a very low barrier can come out negative. They start from r²SCAN's state, or for a foreign guest from V to Ni afresh, with a moment on it.", "search": "The learned potential PET-MAD-S 1.6 tried 24 random vacancies, each with up to three of its nearest like atoms. 20 stayed open at both ends of a hop with a barrier, and each took its easiest such hop. r²SCAN ran 12 of them for the host's own atom, and these are among those that it confirmed. So they aren't a fair sample of all its sites, and probably favour that atom over a guest. A guest starts from that atom's band. The potential also relaxed three bowed paths for it, and r²SCAN ran the lowest that went another way, if that was about as low. Other neighbours' hops, and the vacancy's way back round the guest, weren't tried.", "definitions": "The substitution energy is that of exchanging a host atom for the guest, with both elements as reservoirs. It and the binding count from any lower state to which the host relaxed once its atom was put back (host_settled_by_eV). A vacancy's formation energy is against its own element too. The binding is positive where the guest makes the vacancy cheaper to form. The barrier is the path's top over its start. The activation over the host's own atom is the guest's barrier, less that atom's on the same hop and less the binding. An element's reference is its crystal, relaxed in each functional: hexagonal close-packed Y (μB an atom: 0.7 in r²SCAN, though the real metal is no magnet); hexagonal close-packed Ru; hexagonal close-packed Ti. A rate is (kT/h) exp(−barrier/kT), with that prefactor assumed, for a guest that is already at the start. It ignores the hop back, and so is no rate of diffusion. Neighbours lie within 0.45 Å of the sum of the two covalent radii. Charges and volumes are Bader's, and are null where the program warned of unstable basins at or beside the guest, and for Be, whose charges proved erratic. Moments are Hirshfeld's, and in a host that is otherwise no magnet a small one on the cell alone may be an artefact. atoms_near lists those within 3.6 Å of the guest, by their x, y and z from it in Å. band is at the one k-point, and gives each image's distance of the guest from its start in Å, and its energy in eV. Of the other bands, an unfinished one was usually stopped as too high, so its top is no saddle, and one to no well ends under 0.05 eV below its top. band's_warnings are the program's own codes. estimated_change_at_a_relaxed_volume_eV comes from the pressures and the bulk modulus, and isn't included in any value.", "lab_check": "This missed its check. In 14 cases in glasses of metals alone, changes between guests in the main method's mean activation over the host's own atom were set against those in measured activation energies of diffusion (Hahn et al., 1987; Dörner and Mehrer, 1991; Sharma et al., 1994; Faupel et al., 2003). They were off by a mean of 0.28 eV, or 99% of their measured size, and 3 of the 6 over 0.3 eV had the right sign. No barrier, binding, substitution energy or vacancy's energy was checked by itself.", "known_errors": "Sites differ, and one guest's barriers in one host scatter by a median 60% of their mean. A missed path leaves a barrier too high. Twice as many bowed paths from another seed moved 48 barriers by a mean of 0.000 eV (0.0% of their mean size). Going from the one k-point to the mesh moved 1309 barriers of voids and vacancies by a mean of 0.05 eV (5% of their mean size), and a 3×3×3 mesh then moved 16 voids' barriers by a mean of 0.02 eV (1% of their mean size). VASP's r²SCAN, on the same structures, differed from 23 barriers by a mean of 0.005 eV (0.5% of their mean size). The test of a top's order left 13 voids' barriers unchanged, 12 of them in metallic glasses. Three more, in trial cells of nitrides, gave no comparison, as the repeat found a lower start. No larger cell was tried.", "the_host": {"cells": "3 periodic cells with no surface, chosen from four or five for a low energy and no strong Bragg peak, though so small a cell can be partly ordered or demixed. Learned potentials quenched them from the melt (NEP89, under 1 GPa, at about 100 K/ps; PET-MAD-S 1.6 at about 100 and 2000 K/ps). The learned PET-MAD-S 1.6 annealed each briefly and kept whichever of 510 or more local disturbances, swaps of unlike atoms among them, lowered it, and r²SCAN relaxed it to about zero stress. Such a glass can still settle further, and a deposited film can be more porous, less pure or crystalline.", "atoms_in_a_cell": {"Ru": 50, "Ti": 50}, "in_r²SCAN_without_spin": {"density_g_cm3": 8.17, "one_cell's_rough_bulk_modulus_GPa": 200, "states_at_the_Fermi_level_per_eV_and_atom": 0.7, "mean_Bader_charges_e": {"Ru": -1.29, "Ti": 1.29}}}, "over_the_hops": {"on_Ru_sites": {"substitution_energy_eV": {"count": 3, "mean": {"r²SCAN": 1.68, "PBEsol": 1.49, "RPBE": 1.53}, "r²SCAN's_range": [2.08], "r²SCAN's_standard_error": 0.33, "methods'_agreement_beyond_0.05_eV": {"on_each_member's_sign": {"agree": 3, "disagree": 0}, "on_each_pair's_order": {"agree": 3, "disagree": 0}}}, "binding_to_the_vacancy_eV": null, "barrier_eV": null, "activation_over_the_host's_own_atom_eV": null}, "on_Ti_sites": {"substitution_energy_eV": {"count": 1, "mean": {"r²SCAN": 1.63, "PBEsol": 1.52, "RPBE": 1.46}, "methods'_agreement_beyond_0.05_eV": {"on_each_member's_sign": {"agree": 1, "disagree": 0}}}, "binding_to_the_vacancy_eV": null, "barrier_eV": null, "activation_over_the_host's_own_atom_eV": null}}, "hops": [{"hop": 1, "cell": 1, "between_sites_of": "Ru", "no_barrier": "From both sites the guest relaxed to within 1 Å of one place, so it makes no hop between them.", "no_binding": "The guest's places with and without the vacancy are 1.7 Å apart, so the difference between two sites might count as binding.", "substitution_energy_eV": {"r²SCAN": 1.94, "PBEsol": 1.74, "RPBE": 1.78}, "barrier_of_the_host's_own_atom_eV": {"r²SCAN": 0.7, "RPBE": 0.68}, "vacancy's_formation_energy_with_no_guest_eV": {"r²SCAN": 1.43, "PBEsol": 1.34, "RPBE": 1.22}, "in_r²SCAN": {"with_no_vacancy": {"distance_from_the_site_Å": 0.3, "neighbours": {"Ru": {"count": 6, "shortest_Å": 2.63, "mean_Å": 3.09}, "Ti": {"count": 9, "shortest_Å": 2.67, "mean_Å": 3.09}}, "charge_e": 1.09, "volume_Å³": 15.3, "moment_μB": 0.0}, "at_the_start": {"neighbours": {"Ru": {"count": 5, "shortest_Å": 2.6, "mean_Å": 3.01}, "Ti": {"count": 11, "shortest_Å": 2.86, "mean_Å": 3.29}}, "charge_e": 1.22, "volume_Å³": 15.9, "moment_μB": 0.0, "atoms_near": "Ru 1.53 -1.70 -1.23; Ru 2.41 1.19 -0.19; Ti -2.38 0.43 1.53; Ti 0.20 2.39 1.56; Ti -0.80 -2.85 -0.46; Ti -2.64 -0.47 -1.50; Ru 0.88 -2.36 1.87; Ru 2.05 0.27 2.45; Ti -0.36 -1.30 -3.03; Ti 1.87 0.60 -2.68; Ti 2.97 -1.25 0.89; Ru -1.92 -1.90 2.12; Ti 0.38 3.30 -1.05; Ti -0.20 -0.61 3.46"}}}, {"hop": 2, "cell": 1, "between_sites_of": "Ru", "no_barrier": "From both sites the guest relaxed to within 1 Å of one place, so it makes no hop between them.", "no_binding": "The guest's places with and without the vacancy are 2.2 Å apart, so the difference between two sites would count as binding.", "doubts": ["At the start, the guest lies over 1 Å from its place in the hop of the host's own atom."], "substitution_energy_eV": {"r²SCAN": 2.08, "PBEsol": 1.88, "RPBE": 1.9}, "barrier_of_the_host's_own_atom_eV": {"r²SCAN": 0.74, "PBEsol": 0.69, "RPBE": 0.67}, "vacancy's_formation_energy_with_no_guest_eV": {"r²SCAN": 1.45, "PBEsol": 1.38, "RPBE": 1.3}, "in_r²SCAN": {"with_no_vacancy": {"distance_from_the_site_Å": 0.5, "neighbours": {"Ru": {"count": 7, "shortest_Å": 2.65, "mean_Å": 3.18}, "Ti": {"count": 9, "shortest_Å": 2.77, "mean_Å": 3.15}}, "charge_e": 1.23, "volume_Å³": 15.2, "moment_μB": 0.0}, "at_the_start": {"neighbours": {"Ru": {"count": 5, "shortest_Å": 3.04, "mean_Å": 3.3}, "Ti": {"count": 10, "shortest_Å": 2.96, "mean_Å": 3.3}}, "charge_e": 1.41, "volume_Å³": 17.4, "moment_μB": 0.1, "cell's_moment_μB": 0.8, "atoms_near": "Ti 2.37 1.19 -1.33; Ti -2.95 0.25 -0.18; Ru 0.51 -0.56 2.94; Ti -1.27 1.78 2.16; Ti 1.63 -2.48 1.05; Ti 0.01 -1.56 -2.76; Ru -2.33 -0.38 2.13; Ru -0.78 -2.74 1.64; Ru 0.37 -3.18 -0.93; Ti 3.15 0.09 1.21; Ti -2.13 -2.78 -0.23; Ti -1.69 3.03 -0.58; Ti 2.59 -1.75 -1.66"}}}, {"hop": 3, "cell": 2, "between_sites_of": "Ru", "no_barrier": "From both sites the guest relaxed to within 1 Å of one place, so it makes no hop between them.", "no_binding": "Beside the vacancy the guest led to an arrangement that is lower for the host's own atom too, and that gain would count as binding.", "doubts": ["Some of these results are doubtful; see the notes after them."], "substitution_energy_eV": {"PBEsol": 0.86, "RPBE": 0.9}, "vacancy's_formation_energy_with_no_guest_eV": {"PBEsol": 1.84, "RPBE": 1.68}, "in_r²SCAN": {"with_no_vacancy": {"distance_from_the_site_Å": 0.3, "neighbours": {"Ru": {"count": 8, "shortest_Å": 2.73, "mean_Å": 2.91}, "Ti": {"count": 6, "shortest_Å": 2.82, "mean_Å": 3.12}}, "charge_e": 1.35, "volume_Å³": 13.8, "moment_μB": 0.0}, "at_the_start": {"neighbours": {"Ru": {"count": 7, "shortest_Å": 2.61, "mean_Å": 2.92}, "Ti": {"count": 6, "shortest_Å": 2.89, "mean_Å": 3.18}}, "charge_e": 1.38, "volume_Å³": 14.6, "moment_μB": 0.0, "atoms_near": "Ru -2.28 -1.23 0.26; Ru 0.50 1.32 -2.27; Ti 1.19 -0.07 2.64; Ti 1.24 2.62 0.39; Ti -1.66 -0.25 -2.43; Ru 2.92 0.53 0.13; Ru -0.31 -2.97 0.12; Ru -1.53 0.93 2.41; Ru 0.73 -1.73 -2.41; Ti 2.09 -2.25 -0.11; Ru -0.87 -1.75 2.46; Ti 2.76 -0.30 -2.27"}}, "notes_on_the_results": {"doubts": ["At the start, a host atom lies over 1 Å from its place in the hop of the host's own atom."]}}, {"hop": 4, "cell": 3, "between_sites_of": "Ti", "no_barrier": "Beside this guest, a host atom (Ru) moved into the vacancy, so the guest doesn't make this hop.", "no_binding": "The vacancy didn't stay open beside this guest.", "substitution_energy_eV": {"r²SCAN": 1.63, "PBEsol": 1.52, "RPBE": 1.46}, "vacancy's_formation_energy_with_no_guest_eV": {"r²SCAN": 2.28, "PBEsol": 2.26, "RPBE": 2.06}, "in_r²SCAN": {"with_no_vacancy": {"distance_from_the_site_Å": 0.3, "neighbours": {"Ru": {"count": 7, "shortest_Å": 2.68, "mean_Å": 2.81}, "Ti": {"count": 8, "shortest_Å": 2.75, "mean_Å": 3.3}}, "charge_e": 1.38, "volume_Å³": 13.6, "moment_μB": 0.0}, "at_the_start": {"neighbours": {"Ru": {"count": 9, "shortest_Å": 2.66, "mean_Å": 2.97}, "Ti": {"count": 7, "shortest_Å": 2.93, "mean_Å": 3.41}}, "charge_e": 1.46, "volume_Å³": 13.8, "moment_μB": 0.0, "atoms_near": "Ru 1.98 1.42 1.08; Ru -0.13 2.56 -0.99; Ru -0.38 -0.96 -2.57; Ru 2.13 0.91 -1.67; Ru -1.12 -1.75 1.96; Ru 2.59 -1.22 0.28; Ti -1.80 -2.25 -0.55; Ti -2.83 0.48 0.90; Ti 1.28 -0.21 2.86; Ru -0.94 0.93 2.88; Ru 0.64 -3.11 -0.21; Ti -0.09 1.50 -3.23; Ru -2.12 2.75 0.91"}}}], "run_times": ["r²SCAN relaxations and elastic bands in our DFT code, for a hop into a vacancy, 4 runs (99 atoms): 27 to 46 s each on one H200.", "searches for lower electronic states, and single points in r²SCAN, PBEsol and RPBE, in our DFT code, 6 runs (99 to 100 atoms): 41 to 124 s each on one H200.", "a search for paths on the learned potential PET-MAD-S 1.6, 4 runs (99 atoms): 51 to 828 s each on 4 vCPUs (AMD EPYC).", "r²SCAN relaxations and elastic bands in our DFT code, for a hop into a vacancy, 4 runs (99 atoms): 18 to 62 s each on one H100.", "searches for lower electronic states, and single points in r²SCAN, PBEsol and RPBE, in our DFT code, 9 runs (99 to 100 atoms): 41 to 124 s each on one H100.", "r²SCAN relaxations in our DFT code, of a guest on the host's site, 4 runs (100 atoms): 244 to 344 s each on 8 vCPUs (AMD EPYC 9755, Intel Xeon 6975P-C).", "r²SCAN relaxation of an element's crystal in our DFT code, 3 runs (2 atoms): 12 to 22 s each on 8 vCPUs (AMD EPYC).", "PBEsol relaxation of an element's crystal in our DFT code, 3 runs (2 atoms): 8 to 14 s each on 8 vCPUs (AMD EPYC).", "RPBE relaxation of an element's crystal in our DFT code, 3 runs (2 atoms): 8 to 13 s each on 8 vCPUs (AMD EPYC)."]}